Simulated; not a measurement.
{"formula": "AlSeCl", "space_group": "C2/m", "property": "relaxed structure and formation energy", "method": {"name": "r²SCAN+rVV10", "program": "dft", "known_error": "On crystals of molecules or chains in our tests, it missed measured formation enthalpies by 0.07 eV per atom and volumes by 3% on average. Its competing phases and elements may have used any of our builds. Put on one zero, their energies agreed within 0.13 meV per atom in nine of ten, but about one magnetic run in fifty ended in another state."}, "notes": ["The hull is built from a list of measured and predicted phases of these elements, in the same method. Most of those were relaxed by a learned potential and then loosely by DFT, which in a few left the potential's cell as it was.", "The formation energy is relative to fcc Al, trigonal Se and Cl₂ molecules.", "The gap in r²SCAN+rVV10 is typically 20 to 30% too narrow, by our tests."], "values": {"formation_energy_eV_per_atom": -1.371, "energy_above_hull_meV_per_atom": 7, "cohesive_energy_eV_per_atom": 3.96, "band_gap_eV": 3.77, "gap_is_direct": false, "least_direct_gap_eV": 3.84, "density_g_per_cm3": 3.01, "volume_Å3_per_atom": 25.99, "magnetic_order": "none", "dimensions_of_bonding": 1, "is_polar": false, "nearest_neighbours_Å": {"Al–Cl": 2.1, "Al–Se": 2.42}, "neighbours": {"Al": "1 Cl at 2.10 Å and 3 Se (2 at 2.42 and 1 at 2.45 Å) [AlClSe₃ tetrahedron, angles 100 to 118°]", "Se": "3 Al (2 at 2.42 and 1 at 2.45 Å)", "Cl": "1 Al at 2.10 Å"}, "shortest_distances_of_other_pairs_Å": {"Al–Al": 3.13}, "lowest_mixture_of_other_formulas": [{"formula": "Al2Se3", "space_group": "Pnma", "share_of_atoms": 0.556, "formation_energy_eV_per_atom": -0.996, "structure_is_by_analogy": true}, {"formula": "AlCl3", "space_group": "C2/m", "share_of_atoms": 0.444, "formation_energy_eV_per_atom": -1.856, "structure_is_from": "the Materials Project"}], "energy_above_that_mixture_meV_per_atom": 7}, "measured": ["Measured on AlSeCl (monoclinic, P21/m): density 2.43 g/cm³."], "structure": {"cell": {"a": 14.08, "b": 3.783, "c": 6.609, "beta": 117.6}, "sites": [["Al", "4i", 0.1755, 0, 0.0526], ["Se", "4i", 0.3707, 0, 0.2044], ["Cl", "4i", 0.119, 0, 0.2963]], "relaxed_in": "r²SCAN+rVV10", "before_relaxation": {"source": "a calculated one from the Open Quantum Materials Database", "space_group": "C2/m", "cell": {"a": 14.895, "b": 3.786, "c": 7.134, "beta": 110.29}, "sites": [["Al", "4i", 0.1785, 0, 0.053], ["Se", "4i", 0.3549, 0, 0.179], ["Cl", "4i", 0.1124, 0, 0.2703]]}}, "notes_on_the_results": {"notes": ["DFT reaches this structure both by itself and after a learned potential has taken the relaxation's first steps. No distortion of lower symmetry was looked for, except any that an order of spins or orbitals brings, so the crystal may be unstable against one.", "Through its 3 Se and 1 Cl, Al shares edges with 2 Al, and corners with 2 Al (Al–Se–Al 103°).", "The strongest bonds, judged by their lengths, form chains, and the shortest contact between those is Al–Cl at 3.69 Å.", "The Al₂Se₃ in the mixture lies 5 meV per atom below a measured form, which is in space group Cc (COD 2310488).", "Another structure of this formula, one built by analogy with a form of GaSeCl, in space group Pnnm, lies 4 meV per atom below the crystal, which counts as a tie, and its volume is about 2% smaller.", "No moments survive from a start with parallel spins.", "The band gap is indirect, from a point near k = (0, 0.12, 0) to the zone-boundary point k = (1, 0, 0). The least direct gap lies at Γ. Here k is in the reciprocal axes of the conventional cell."]}, "run_times": {"relaxation_and_ground_state": ["The learned potential PET-MAD, first guess at the structure, which DFT may not use (6 atoms): 12 s on 4 vCPUs (Intel Xeon).", "r²SCAN+rVV10 single point, 2 runs (6 atoms, 60 k-points, spin-polarised): 7 to 9 s each on 4 vCPUs (AMD EPYC).", "r²SCAN+rVV10 relaxation, 3 runs (6 atoms): from 9 s (48 k-points, 4 steps) to 14 s (60 k-points, 8 steps) on 4 vCPUs (AMD EPYC), summing to 34 s.", "r²SCAN+rVV10 relaxation (6 atoms, 240 k-points, 2 steps): 7 s on 16 vCPUs (AMD EPYC).", "r²SCAN+rVV10 single point with band energies, 3 runs (6 atoms, 60 k-points): from 7 s (bands at 32 k-points) to 9 s (bands at 112 k-points) on 4 vCPUs (AMD EPYC), summing to 24 s.", "Together these used 7.6 vCPU-minutes."]}}